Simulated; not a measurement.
{"formula": "BiMg2MnO6", "space_group": "R3", "property": "magnetic ground state among collinear orders", "method": {"name": "r²SCAN+U (U = 1.7 eV on Mn)", "program": "dft", "known_error": "On oxides and halides with a U in our tests, it told rightly whether a magnet has a net moment or is an antiferromagnet in 158 of 184, missed measured ordered moments by 0.3 μB on average, and gave an order to 10 of 11 that really have none. Its competing phases and elements may have used one too. Put on one zero, their energies agreed within 0.13 meV per atom in nine of ten, but about one magnetic run in fifty ended in another state."}, "notes": ["The moments are spins alone, and a site's is that within a sphere whose radius is about 0.4 of its atom's shortest bond.", "A label such as O1 counts that element's sites, in the structure's order.", "The values with spin–orbit coupling rest on a further run, with no atom moved and the spins started along c. All the others leave it out.", "In our tests on oxides, the gap in r²SCAN with a U missed measured ones by 0.5 eV on average, and was about as often too wide as too narrow."], "caution": "Some of these results are doubtful; see the notes after them.", "values": {"magnetic_order": "ferromagnetic", "kind_of_order_is_decided_in_this_method": true, "net_moment_μB_per_formula_unit": 2.0, "magnetisation_T": 0.21, "site_moments_μB": {"Bi": -0.09, "Mn": 2.59, "O1": -0.1, "O2": -0.17}, "with_spin_orbit": {"sizes_of_spin_moments_μB": {"Mn": 2.59, "O": 0.13}, "net_spin_moment_μB_per_formula_unit": 2.0}, "without_it_on_the_same_k_points": {"sizes_of_spin_moments_μB": {"Mn": 2.59, "O": 0.13}, "net_spin_moment_μB_per_formula_unit": 2.0}, "list_of_orders": [{"order": "parallel spins", "energy_meV_per_magnetic_atom": 0}, {"order": "spins opposed in 1/3 of the Mn–Mn pairs at 5.22 Å and 1/6 at 5.56 Å", "energy_meV_per_magnetic_atom": 28}, {"order": "spins opposed in 2/3 of the Mn–Mn pairs at 5.22 Å and 2/3 at 5.56 Å", "energy_meV_per_magnetic_atom": 47}, {"order": "spins opposed in 2/3 of the Mn–Mn pairs at 5.22 Å and 1/3 at 5.56 Å", "energy_meV_per_magnetic_atom": 52}]}, "structure": {"cell": {"a": 5.222, "c": 14.027}, "sites": [["Bi", "3a", 0, 0, 0], ["Mg", "3a", 0, 0, 0.21], ["Mg", "3a", 0, 0, 0.7215], ["Mn", "3a", 0, 0, 0.515], ["O", "9b", -0.0018, 0.6427, 0.7835], ["O", "9b", 0.0681, 0.3748, 0.2736]], "relaxed_in": "r²SCAN+U (U = 1.7 eV on Mn)", "starting_structure": "a calculated one from the Alexandria database"}, "ground_state": {"method": "r²SCAN+U", "program": "dft", "energy_above_hull_meV_per_atom": 110}, "notes_on_the_results": {"notes": ["By their coarse meshes of k-points, the list's energies can be several meV off.", "This is the lowest state found from ten collinear starts. The list's distances and energies, per Mn, are from rougher runs with fewer k-points, on the structure relaxed from parallel spins. With the two compared states relaxed and with the full k-points, the best other state of short period lies 31 meV per Mn higher. An order that turns over less often, as with two layers up and two down, lies closer to parallel spins, at +15.9 meV per Mn with the full k-points, but isn't counted as the best other state. The list leaves out further states, from +87 up.", "The electrons with a U may settle in several states, and this is the lowest that a search found in this cell."]}}